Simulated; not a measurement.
{"formula": "Cs2NaPu3O12", "space_group": "R-3m", "property": "effective masses", "method": {"name": "r²SCAN without spin–orbit coupling or phonons, as the bare bands' conductivity masses, averaged over each edge's carriers at 300 K", "program": "The DFT code and BoltzTraP2 26.3.1"}, "notes": ["A carrier's mass is the harmonic mean over directions.", "The distance to the next band is the least at one k-point, among the states within 0.1 eV of the edge.", "The masses are averaged over magnetic domains.", "A density-of-states mass is that of one band with both spins which would hold as many carriers.", "The moments are held in their order, which a real crystal may have lost at 300 K. Another order, even of nearly the same energy, can halve or double a heavy mass.", "Values are capped at 50 mₑ. A heavier mass is only rough, and the interpolation's noise can make it far too light.", "In reality an actinide's 5f bands are much changed by spin–orbit coupling and by correlation, which are left out, so the figures for any edge that is made of them are only a rough guide.", "The remaining notes are on the crystal's structure and ground state.", "A partly filled 5f shell has several states in r²SCAN, and a calculation can end in one that is up to 0.1 eV per atom above the lowest, with another gap and another ranking of the magnetic orders.", "r²SCAN puts the filled 5f levels of plutonium too high and the empty ones too low, so the real gap may be much wider than r²SCAN's, as it was by 1.5 to 2 eV in our tests of three dioxides.", "With spin–orbit coupling a gap in r²SCAN is usually too narrow, so it needn't be nearer the real one than the gap without.", "r²SCAN can choose the wrong magnetic order, or give one to a crystal that really has none."], "caution": "Some of these results are doubtful; see the notes after them.", "values": {"electron_mass_mₑ": 2.2, "electron_masses_by_direction_mₑ": {"in the ab plane": 1.4, "along c": "over 50"}, "electron_density_of_states_mass_mₑ": 3.2, "effective_density_of_conduction_states_at_300_K_per_cm3": 1.5e+20, "conduction_bottom_at": "Γ", "distance_to_the_next_conduction_band_of_its_spin_eV": 0.23, "distance_to_the_conduction_bottom_of_the_other_spin_eV": 0.05, "hole_mass_mₑ": 7.1, "hole_masses_by_direction_mₑ": {"in the ab plane": 6.9, "along c": 7.6}, "hole_density_of_states_mass_mₑ": 4.8, "effective_density_of_valence_states_at_300_K_per_cm3": 2.7e+20, "valence_top_at": "Γ", "distance_to_the_next_valence_band_of_its_spin_eV": 0.19, "distance_to_the_valence_top_of_the_other_spin_eV": 0.09}, "structure": {"cell": {"a": 7.952, "c": 17.958}, "sites": [["Cs", "6c", 0, 0, 0.3826], ["Na", "3a", 0, 0, 0], ["Pu", "9d", 0.5, 0, 0.5], ["O", "18h", 0.1283, 0.8717, 0.1818], ["O", "18h", 0.1443, 0.8557, 0.9321]], "relaxed_in": "r²SCAN", "starting_structure": "a calculated one from the Alexandria database"}, "ground_state": {"method": "r²SCAN", "program": "dft", "energy_above_hull_meV_per_atom": 28, "magnetic_order": "ferrimagnetic", "kind_of_order_is_decided_in_this_method": false}, "notes_on_the_results": {"notes": ["Electrons, whose edge lies at Γ: 1.45 mₑ in the ab plane and 43000 along c, with a harmonic mean of 2.17. Their density-of-states mass, that of one band with both spins which would hold as many carriers as all their valleys do, is 3.23 mₑ. At the edge's own wavevector, the next band of its spin lies 0.35 eV higher. Among the states within 0.1 eV of the edge, that vertical distance falls to about 0.23 eV. The other spin's edge lies about 0.05 eV higher.", "The gap of these bands, 1.15 eV, is well under HSE06's, 2.44, so their edges may be other states than the real ones, or have other shapes.", "The remaining notes are on the crystal's structure and ground state.", "The ground state's moments on plutonium are the spins alone, without the orbital moments that spin–orbit coupling brings. The real moments on plutonium, and their order, may be quite different, or they may vanish.", "The magnetic order is undecided, since the lowest states are too close to rank with confidence."], "on_the_method": {"known_error": "We have no test on magnets or on bands as narrow as its holes', whose masses depend strongly on the functional, and whose real carriers often hop as small polarons."}}, "run_times": {"this_property": ["r²SCAN single point with band energies, 5 runs (18 atoms, 196 k-points, spin-polarised): from 52 s (bands at 291 k-points) to 3.2 min (bands at 320 k-points) on 16 vCPUs, summing to 10 min.", "BoltzTraP2, band interpolation and Boltzmann transport (18 atoms, 12 bands, 403 irreducible k-points): 7 s on 4 vCPUs (Intel Xeon).", "Together these used 2.7 vCPU-hours."]}}